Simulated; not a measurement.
{"formula": "CdSnF6", "space_group": "R-3", "property": "point defect", "of": {"defect": "Al on Sn's site"}, "method": {"name": "DD-RSH-CAM supercell at one k-point, with the atoms held where r²SCAN left them after a search in PBEsol, and corrected for its size", "program": "VASP 6.6.1, with our DFT code for the band gap and the permittivities, and pydefect 0.10.1 for the correction", "known_error": "Four deep acceptors' levels were 0.4 to 1.2 eV deeper than measured."}, "notes": ["Charges from +1 to −1 were calculated, in a supercell of 48 atoms whose images lie 9.5 Å apart. There, at one mean-value k-point, away from Γ, VASP relaxed twelve defect structures with PBEsol, and then, with r²SCAN, the best at each charge that the defect held. A relaxation stops, often at its first step in the second functional, once it is predicted to gain under 4 meV more in the first or 8 meV in the second, and that gain is counted. One that runs out of steps may have up to 50 meV left. The size correction (after Kumagai and Oba) uses a static permittivity of 5.4 to 6.0 by axis.", "VASP then ran DD-RSH-CAM on four of the defect's structures and on the perfect cell, with the atoms held. Those are the states that were stable in r²SCAN or might become so, and the hybrid hasn't tested any other charge. The valence-band top is the perfect cell's highest level, moved by r²SCAN's step from its k-point to the true top, and the gap of 10.3 eV is DD-RSH-CAM's by our DFT code. These values leave out spin–orbit coupling, which hardly changes the ground state's gap. DD-RSH-CAM's share of exact exchange falls from 100% at short range to 45% at long range, which is the inverse of the crystal's electronic permittivity, and is half way between at 0.3 Å.", "This Al has no valence electron left to give once the defect's charge is −1, so at +1 the further holes are on the host's atoms. Only the nearest neighbours are listed, so longer bonds may be left out.", "The remaining notes are on the crystal's structure and ground state.", "The gap of a halide in r²SCAN is typically 25 to 35% too narrow, by our tests."], "caution": "Some of these results are doubtful; see the notes after them.", "structure": {"cell": {"a": 5.287, "c": 14.849}, "sites": [["Cd", "3a", 0, 0, 0], ["Sn", "3b", 0, 0, 0.5], ["F", "18f", 0.0158, 0.3109, 0.5775]], "relaxed_in": "r²SCAN", "starting_structure": "a calculated one from the Materials Project"}, "values": {"host_band_gap_eV": 10.35, "stable_charges": [1, 0, -1], "further_charges_may_be_stable": true, "transition_levels": [{"charges": "+1/0", "above_valence_band_eV": 3.68, "below_conduction_band_eV": 6.66}, {"charges": "0/-1", "above_valence_band_eV": 4.22, "below_conduction_band_eV": 6.12}]}, "ground_state": {"method": "r²SCAN", "program": "our DFT code", "energy_above_hull_meV_per_atom": 0, "magnetic_order": "none"}, "notes_on_the_results": {"notes": ["As the Fermi level rises through the gap, the defect's charge goes from +1 to 0, then −1. (+1/0) lies 3.68 eV above the valence-band top and 6.66 eV below the conduction-band bottom. (0/−1) lies 4.22 eV above the valence-band top and 6.12 eV below the conduction-band bottom.", "Counting from the valence-band top, the study from r²SCAN's energies, in HSE06's gap of 6.3 eV, has (0/−1) at 3.07 eV. That puts (0/−1) 3.18 eV below HSE06's conduction-band bottom. That study's energy at a charge of 0 isn't plain r²SCAN's, whose self-interaction tends to spread a carrier. The trapped hole's energy is taken from its orbital, as calculated in the same structure without that carrier.", "At a charge of −1, it has 6 F at 1.82 Å, where Sn had 6 F at 1.97 Å. At a charge of 0, with one unpaired electron and 98% of the atoms' spin on two F, it has 6 F at 1.75 to 1.89 Å, where Sn had 6 F at 1.97 Å. At a charge of +1, it has 4 F at 1.68 to 1.70 Å, where Sn had 6 F at 1.97 Å (of which 2 F are now 2.85 to 3.16 Å away), and lies 0.9 Å off the site, and one F atom has moved 1.2 Å off its site, and two F have formed a bond of 1.41 Å.", "At a charge of +1, DD-RSH-CAM leaves a force of 2.6 eV/Å, net of any in the perfect cell, on an atom, so that state might gain up to some tenths of an eV by relaxing. With self-interaction taken out, the study in r²SCAN traps a hole 3.07 eV from the valence-band top, at a charge of 0. Methods can differ by half an eV or more on such a carrier, even on one structure.", "No starting structure put a second hole into the first one's distortion, so a state with two may lie lower than any here, which would deepen its level or add one.", "In the study in r²SCAN, the last hole at a charge of +1 is bound hardly more deeply, if at all, than one that traps itself in the perfect crystal, which gains 1.47 eV with its self-interaction avoided. So it may belong or pass to the host, and that charge may not be stable. In our tests on seven alkali halides, DD-RSH-CAM's gap was within 0.45 eV of the measured one in five, and 0.8 and 1.3 eV too wide in the two fluorides. So this gap may be too wide, and levels may lie nearer one edge or both than is given."]}, "run_times": {"this_property": ["Our DFT code, r²SCAN DFPT permittivity and Born charges with their ground state (8 atoms, 98 k-points, further k-points of its own for the field's response): 8 s on 16 vCPUs (Intel Xeon).", "Our DFT code, RPA@r²SCAN dielectric matrix at one q-point with its ground state (8 atoms, 4 k-points, 1,076 empty bands, 150 eV screening cutoff): 7 s on 16 vCPUs (AMD EPYC).", "Our DFT code, DD-RSH-CAM single point (8 atoms, 50 k-points): 11 s on 16 vCPUs (AMD EPYC).", "Our DFT code, DD-RSH-CAM's screened stand-in single point with band energies (8 atoms, 50 k-points, bands at 1 k-point): 21 s on 16 vCPUs (AMD EPYC).", "Our DFT code, r²SCAN single point (8 atoms, 98 k-points): 4 s on 4 vCPUs (AMD EPYC 9R45).", "Our DFT code, HSE06 single point with band energies (8 atoms, 50 k-points, bands at 1 k-point): 19 s on 16 vCPUs (AMD EPYC).", "Our DFT code, r²SCAN single point with band energies (8 atoms, 196 k-points, bands at 4 k-points): 7 s on 4 vCPUs (Intel Xeon).", "Our DFT code, r²SCAN DFPT Γ-point phonons, permittivity and Born charges with their ground state (8 atoms, 98 k-points, further k-points of its own for the field's response): 18 s on 16 vCPUs (AMD EPYC).", "pydefect, finite-size charge corrections, 20 runs: 2 to 3 s each on 4 vCPUs (AMD EPYC), summing to 51 s.", "Its runs, timed or not, include those on the perfect crystal, and the semilocal search for the defect's structures."]}}